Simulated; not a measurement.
{"formula": "BiAl(PO4)2", "space_group": "C2/m", "property": "phonon spectrum", "method": {"name": "harmonic phonons by finite displacements in r²SCAN", "program": "Our DFT code for the forces and phonopy 4.13 for the interpolation, with our own scripts for the force constants and sums", "known_error": "In our tests of r²SCAN, 11 of 136 crystals with a measured structure had an imaginary mode, and in 7 crystals whose lowest mode was at 20i to 73i cm⁻¹, VASP's lay within 9 cm⁻¹ of it."}, "notes": ["The force constants are from frozen waves at 6 distinct wavevectors, on a superlattice that is at least 9 Å across.", "The LO–TO splitting is from Born charges and ε∞ found by perturbation theory in our DFT code with r²SCAN.", "The optical frequencies at Γ are without the shift of the longitudinal modes.", "The zone's boundary is listed only where a wave doubles the cell.", "The dispersion's lines are in the reciprocal axes of the conventional cell, and run from Γ up to the wave that doubles the primitive cell. A point with * is interpolated, which is least sure for the lowest branches, and can make a real mode imaginary. At ζ = 0 the longitudinal modes have their shift for that direction. On a superlattice under 10 Å across, a low mode with * can be off by half or more, as one was in our test of HfVGe.", "A negative frequency is an imaginary one.", "Wavevectors q are in the reciprocal axes of the conventional cell.", "The vibrations are calculated without spin–orbit coupling, which can shift them with such heavy atoms.", "The remaining notes are on the crystal's structure and ground state.", "With spin–orbit coupling a gap in r²SCAN is usually too narrow, so it needn't be nearer the real one than the gap without."], "caution": "Some of these results are doubtful; see the notes after them.", "structure": {"cell": {"a": 7.886, "b": 5.163, "c": 6.901, "beta": 92.34}, "sites": [["Bi", "2a", 0, 0, 0], ["Al", "2c", 0, 0, 0.5], ["P", "4i", 0.3592, 0, 0.7198], ["O", "4i", 0.2253, 0, 0.5594], ["O", "4i", 0.2951, 0, 0.9269], ["O", "8j", 0.0282, 0.2534, 0.2973]], "relaxed_in": "r²SCAN", "starting_structure": "a calculated one from the Alexandria database"}, "values": {"has_imaginary_modes": true, "most_imaginary_frequency_cm-1": -72, "most_imaginary_at": "q = (0, 0, 1/2)", "highest_frequency_cm-1": 1270, "optical_frequencies_at_gamma_cm-1": [-42, 69, 136, 155, 176, 179, 214, 242, 242, 251, 297, 359, 379, 384, 434, 450, 458, 487, 511, 536, 548, 560, 561, 663, 668, 951, 951, 970, 983, 987, 1032, 1184, 1211], "highest_longitudinal_frequency_at_gamma_cm-1": 1270, "frequencies_at_zone_boundary_cm-1": {"q = (0, 0, 1/2)": [-72, 47, 84, 94, 121, 123, 142, 179, 194, 194, 211, 252, 288, 302, 362, 363, 400, 438, 450, 458, 490, 535, 543, 558, 567, 593, 654, 707, 938, 965, 971, 983, 1012, 1036, 1207, 1246], "q = (1, 0, 1/2)": [-41, 66, 82, 116, 123, 154, 172, 195, 227, 228, 238, 285, 303, 311, 325, 348, 382, 391, 401, 425, 524, 535, 536, 553, 566, 571, 637, 727, 943, 972, 980, 1001, 1022, 1027, 1210, 1222], "q = (1, 0, 0)": [-35, -5, 68, 106, 136, 145, 179, 185, 191, 250, 276, 286, 297, 298, 330, 352, 374, 386, 442, 454, 477, 500, 534, 549, 569, 573, 664, 720, 957, 957, 983, 999, 1007, 1040, 1204, 1239], "q = (1/2, 1/2, 0)": [-16, 41, 67, 116, 146, 155, 174, 185, 236, 266, 271, 292, 293, 320, 330, 336, 348, 401, 424, 456, 507, 518, 535, 564, 566, 587, 635, 699, 954, 961, 989, 1002, 1008, 1073, 1190, 1223], "q = (1/2, 1/2, 1/2)": [8, 49, 87, 108, 152, 162, 179, 194, 220, 264, 283, 292, 300, 316, 317, 336, 355, 404, 414, 481, 487, 526, 529, 554, 568, 592, 635, 701, 951, 964, 983, 1007, 1017, 1059, 1192, 1219]}, "dispersion_cm-1": {"(ζ, 0, 0)": {"ζ = 0": [-42, 0, 0, 0, 123, 136, 155, 176, 179, 242, 242, 242, 251, 297, 359, 384, 386, 451, 451, 458, 487, 526, 548, 560, 561, 584, 663, 669, 951, 951, 981, 983, 1032, 1044, 1211, 1235], "ζ = 1/2*": [-22, 32, 68, 80, 130, 144, 154, 174, 186, 246, 251, 263, 273, 295, 357, 361, 381, 413, 435, 454, 493, 527, 541, 554, 567, 574, 641, 711, 951, 957, 978, 995, 1019, 1051, 1202, 1239], "ζ = 1": [-35, -5, 68, 106, 136, 145, 179, 185, 191, 250, 276, 286, 297, 298, 330, 352, 374, 386, 442, 454, 477, 500, 534, 549, 569, 573, 664, 720, 957, 957, 983, 999, 1007, 1040, 1204, 1239]}, "(0, ζ, 0)": {"ζ = 0": [0, 0, 0, 69, 75, 136, 156, 176, 179, 214, 242, 242, 252, 297, 379, 384, 434, 435, 451, 486, 487, 511, 536, 548, 560, 572, 663, 668, 951, 970, 983, 987, 1032, 1101, 1184, 1211], "ζ = 1/2*": [29, 48, 65, 123, 149, 156, 207, 210, 222, 233, 263, 290, 293, 318, 325, 342, 346, 408, 431, 455, 501, 519, 529, 554, 570, 592, 646, 691, 954, 966, 987, 993, 1023, 1075, 1188, 1217], "ζ = 3/4*": [-63, 26, 65, 117, 140, 166, 204, 212, 228, 241, 253, 271, 300, 311, 329, 359, 360, 392, 429, 439, 491, 515, 541, 543, 554, 594, 656, 710, 953, 969, 990, 1002, 1006, 1046, 1198, 1230], "ζ = 1": [-35, -5, 68, 106, 136, 145, 179, 185, 191, 250, 276, 286, 297, 298, 330, 352, 374, 386, 442, 454, 477, 500, 534, 549, 569, 573, 664, 720, 957, 957, 983, 999, 1007, 1040, 1204, 1239]}, "(0, 0, ζ)": {"ζ = 0": [-42, 0, 0, 0, 70, 155, 176, 179, 188, 242, 242, 248, 251, 297, 359, 384, 395, 436, 451, 458, 487, 534, 548, 560, 561, 587, 663, 700, 951, 951, 972, 983, 1013, 1032, 1211, 1243], "ζ = 1/4*": [-54, 37, 55, 73, 79, 136, 166, 186, 188, 215, 219, 259, 272, 298, 361, 374, 398, 438, 450, 458, 489, 534, 545, 558, 565, 590, 658, 704, 942, 961, 972, 983, 1012, 1034, 1209, 1245], "ζ = 1/2": [-72, 47, 84, 94, 121, 123, 142, 179, 194, 194, 211, 252, 288, 302, 362, 363, 400, 438, 450, 458, 490, 535, 543, 558, 567, 593, 654, 707, 938, 965, 971, 983, 1012, 1036, 1207, 1246]}}, "density_of_states": {"bin_width_cm-1": 100, "percent_of_modes": [8, 13, 15, 11, 10, 15, 4, 2, 0, 11, 6, 2, 4], "percent_imaginary": 1.5}, "mean_frequency_cm-1": null, "zero_point_energy_meV_per_atom": null, "vibrational_entropy_J_per_K_mol_atoms": null, "isochoric_heat_capacity_J_per_K_mol_atoms": null}, "ground_state": {"method": "r²SCAN", "program": "our DFT code", "energy_above_hull_meV_per_atom": 24, "magnetic_order": "none"}, "notes_on_the_results": {"notes": ["There are imaginary modes at 5 of the 6 wavevectors that were calculated. The lowest calculated mode is 72i cm⁻¹ at q = (0, 0, 1/2). It has 53% of its kinetic energy on O and 46% on Bi, and moves the atoms mostly along b. O moves furthest. So the crystal would distort at 0 K, unless zero-point motion prevents it. Heat can make such a structure stable, which harmonic phonons can't show.", "The sums over the modes don't count as values, since they need every mode to be real. With every imaginary mode, which is 1.5% of all, taken as a real one of the same size, the sums over the zone give a mean frequency of 496 cm⁻¹, a zero-point energy of 92.2 meV per atom, and at 298 K an entropy of 17.3 and a heat capacity of 16.1 J/(K·mol of atoms). The lowest gap in the spectrum runs from 606 to 629 cm⁻¹.", "The remaining notes are on the crystal's structure and ground state.", "Without spin–orbit coupling, a wide gap in r²SCAN of an oxide of Bi is typically within about 10% of the measured edge of absorption."]}, "run_times": {"this_property": ["Our DFT code, r²SCAN single point, 27 runs (12 atoms, 128 k-points): 12 to 21 s each on 4 vCPUs (AMD EPYC), summing to 8.5 min.", "Our DFT code, r²SCAN single point, 74 runs (24 atoms, 64 k-points): 7 to 15 s each on 16 vCPUs (AMD EPYC), summing to 14 min.", "Our DFT code, r²SCAN DFPT permittivity and Born charges with their ground state (12 atoms, 75 k-points, further k-points of its own for the field's response): 8 s on 16 vCPUs (AMD EPYC).", "phonopy, phonon spectrum and thermal properties from given force constants (12 atoms): 4 s on 4 vCPUs (AMD EPYC).", "phonopy, phonon density of states from given force constants (12 atoms): 2 s on 4 vCPUs (AMD EPYC).", "phonopy, phonon dispersion from given force constants (12 atoms): 2 s on 4 vCPUs (AMD EPYC).", "Together these used 4.4 vCPU-hours."]}}